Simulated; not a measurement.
{"formula": "SrY2O4", "space_group": "Cmcm", "property": "point defect", "of": {"defect": "Sr on Y's site"}, "method": {"name": "r²SCAN supercell at one k-point, searched from several starting structures in PBEsol, corrected for its size, and set against HSE06's band edges", "program": "VASP 6.6.1, with our DFT code for the band edges and the permittivity, and pydefect 0.10.1 for the correction", "known_error": "This sort of defect wasn't checked systematically, but donors' levels deeper than 0.1 eV were 0.4 eV from measured ones on average, and anion vacancies' 0.6 eV, and localised holes were up to 0.8 eV too deep; formation energies were 0.5 eV off for Schottky and Frenkel pairs, nearly all in halides, and a like calculation of neutral oxygen vacancies was 0.8 eV off."}, "notes": ["Charges from +3 to −1 were calculated, in a supercell of 70 atoms whose images lie 10.1 Å apart. There, at one mean-value k-point, away from Γ, VASP relaxed 15 defect structures with PBEsol, and then, with r²SCAN, the best at each charge that the defect held. A relaxation stops, often at its first step in the second functional, once it is predicted to gain under 4 meV more in the first or 8 meV in the second, and that gain is counted. One that runs out of steps may have up to 50 meV left. The size correction (after Kumagai and Oba) uses a static permittivity of 16.2 to 19.2 by axis.", "The remaining notes are on the crystal's structure and ground state.", "The gap in r²SCAN is typically 20 to 30% too narrow, by our tests."], "caution": "Some of these results are doubtful; see the notes after them.", "values": {"host_band_gap_eV": 4.7, "stable_charges": [0, -1], "further_charges_may_be_stable": true, "transition_levels": [{"charges": "0/-1", "above_valence_band_eV": 1.07, "below_conduction_band_eV": 3.62, "kind": "hole localised at the defect"}], "formation_energy_with_fermi_level_at_valence_band_top_eV": {"+1": 1.88, "0": 1.47, "-1": 2.55}, "formation_energy_with_fermi_level_in_mid_gap_eV": 0.2, "growth_for_these_energies": {"favours_the_defect": "most", "chemical_potentials_from_elements_at_0_K_eV": {"Sr": -4.85, "Y": -8.03}, "in_equilibrium_with": ["the phases into which the crystal would decompose, in its place", "O₂ gas at 1000 K and 1 bar", "solid SrO from the Materials Project", "solid Y₂O₃ from the Materials Project"]}, "opposite_growth": {"chemical_potentials_from_elements_at_0_K_eV": {"Sr": 0.0, "Y": -0.75}, "in_equilibrium_with": ["the phases into which the crystal would decompose, in its place", "elemental Sr", "solid SrO from the Materials Project", "solid Y₂O₃ from the Materials Project"], "adds_to_formation_energy_eV": 2.43}, "unpaired_electrons": {"0": 1, "-1": 0}, "capture_of_a_carrier": {"charge_before": 0, "captures": "electron", "zero_phonon_line_eV": 3.62, "relaxation_energy_eV": 1.0, "mean_phonon_energy_meV": 46, "huang_rhys_factor": 21.4, "classical_barrier_to_nonradiative_capture_eV": 1.73, "emission_peak_if_radiative_eV": 2.63, "emission_width_at_300_K_eV": 0.6}}, "structure": {"cell": {"a": 3.363, "b": 11.15, "c": 11.096}, "sites": [["Sr", "4c", 0, 0.1128, 0.25], ["Y", "8f", 0, 0.3669, 0.0727], ["O", "4a", 0, 0, 0], ["O", "4c", 0, 0.4545, 0.25], ["O", "8f", 0, 0.2645, 0.6087]], "relaxed_in": "r²SCAN", "starting_structure": "a calculated one from the Alexandria database"}, "ground_state": {"method": "r²SCAN", "program": "our DFT code", "energy_above_hull_meV_per_atom": 32, "magnetic_order": "none"}, "notes_on_the_results": {"notes": ["Aligned by the mean electrostatic potential, HSE06's valence-band top lies 0.76 eV below r²SCAN's, and its conduction-band bottom 0.26 eV above r²SCAN's, whose gap is 3.68 eV with the supercell's settings. Unless it is said below, a deep level stays put while those edges move, so its depth changes by that edge's shift.", "At the level (0/−1) the hole is localised on a single O (one with 3 Sr and 2 Y neighbours). Its energy is taken from the orbital that it empties, in the distorted cell with that orbital filled, since r²SCAN would spread it out, and moves with the valence-band top from r²SCAN to HSE06. It isn't known whether the defect can turn positive, since no starting structure put a second hole into the first one's distortion.", "At a charge of −1, it has 6 O at 2.36 to 2.53 Å, where Y had 6 O at 2.20 to 2.38 Å. At a charge of 0 the defect has the localised hole. 72% of its orbital is on one O, with 7% on another O nearby. The first O's 2 bonds to Y, of 2.22 Å, lengthen by 0.17 Å, and its 3 bonds to Sr, of 2.50 to 2.68 Å, lengthen by between 0.00 and 0.10 Å.", "At a charge of +1 it or the atoms near it can rearrange, but the best such structure that was found misses being stable by 0.41 eV where it comes nearest: it has 6 O at 2.34 to 2.50 Å, where Y had 6 O at 2.20 to 2.38 Å, and lies 0.3 Å off the site, and one O atom has moved 1.3 Å off its site, and two O have formed a bond of 1.52 Å.", "These energies put the crystal 22 meV per atom above its competing phases of other formulas, which is within the functional's error, so it is taken as level with them, which narrows the chemical potentials' range or fixes them.", "At a charge of 0 the defect can capture an electron from the conduction-band bottom, which frees 3.62 eV. The atoms then move, by 2.2 amu^½ Å in mass-weighted distance, and give 1.00 eV to phonons, so the emission peaks at 2.63 eV. Of that relaxation, 0.37 eV is the correction for the cell's size, mostly for the ions' polarisation beyond it. The motion and its forces are only those within the cell. By the forces that set off that motion, the phonons' mean energy is 46 meV, and so the Huang–Rhys factor is 21. That makes the band 0.51 eV wide at half its height in the cold, and 0.60 eV at 300 K. The two states' parabolas cross 1.7 eV up, which is the classical barrier to capture without light. Any error in HSE06's gap passes into these energies. Stiff modes rule the phonons' mean energy, so the Huang–Rhys factor is a lower bound. In our tests in GaN, this method's emission peaks were 0.15 to 0.9 eV too low.", "At a charge of +2, r²SCAN's own state would be stable. It is left out, since this method can't put a further hole's energy on the same footing as the trapped first one's, so the defect may well turn positive.", "These further numbers aren't settled. A state at a charge of +2 isn't counted, since this method can't put a further, loosely held hole on the same footing as the trapped first one. If it is counted, then by r²SCAN's own states, at +2, +1, 0 and −1, without the trapped one, (+2/0) lies 0.23 eV above the valence-band top.", "By this method a hole also traps itself in the perfect crystal, by 0.62 eV, so no more than the rest of its depth binds it to the defect.", "O₂ is taken as no richer than at 1000 K and 1 bar, and all else is at 0 K. With the Fermi level less than 2.15 eV below the conduction-band bottom its energy is below zero, so it would form until it had pushed the Fermi level back.", "Only the nearest neighbours are listed, so longer bonds may be left out. HSE06 often makes so wide a gap too narrow, by a few tenths of an eV or, in the widest, by over 2 eV, so levels may lie further from one edge or both than is given, and one just inside the true gap may be missed. The edges' error also passes into the formation energies of charged states, and of those with a shallow or localised carrier.", "The remaining notes are on the crystal's structure and ground state.", "The crystal lies 32 meV per atom above another structure of this formula, a measured one (COD 2002282) in space group Pnma."]}, "run_times": {"this_property": ["Our DFT code, r²SCAN single point (14 atoms, 48 k-points): 9 s on 4 vCPUs (AMD EPYC).", "Our DFT code, HSE06 single point with band energies (14 atoms, 24 k-points, bands at 1 k-point): 30 s on 16 vCPUs (AMD EPYC).", "Our DFT code, r²SCAN single point with band energies (14 atoms, 96 k-points, bands at 4 k-points): 13 s on 4 vCPUs (AMD EPYC).", "Our DFT code, r²SCAN DFPT Γ-point phonons, permittivity and Born charges with their ground state (14 atoms, 48 k-points, further k-points of its own for the field's response): 28 s on 16 vCPUs (AMD EPYC).", "pydefect, finite-size charge corrections, 23 runs: 2 to 3 s each on 4 vCPUs, summing to 60 s.", "Its runs, timed or not, include those on the perfect crystal, and any on an element, but not those behind its hull of competing phases."]}}